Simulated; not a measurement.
{"formula": "K4(O2)Br3", "space_group": "C2/c", "property": "effective masses", "method": {"name": "r²SCAN+rVV10 without spin–orbit coupling or phonons, as the bare bands' conductivity masses, averaged over each edge's carriers at 300 K", "program": "The DFT code and BoltzTraP2 26.3.1"}, "notes": ["A carrier's mass is the harmonic mean over directions.", "The distance to the next band is the least at one k-point, among the states within 0.1 eV of the edge.", "A density-of-states mass is that of one band with both spins which would hold as many carriers.", "The moments are held in their order, which a real crystal may have lost at 300 K. Another order, even of nearly the same energy, can halve or double a heavy mass.", "Values are capped at 50 mₑ. A heavier mass is only rough, and the interpolation's noise can make it far too light.", "Coordinates of k are in the reciprocal axes of the conventional cell.", "The remaining notes are on the crystal's structure and ground state.", "Where the moments lie on non-metals, the gap in r²SCAN+rVV10 can be far narrower than a hybrid functional's.", "r²SCAN+rVV10 can choose the wrong magnetic order, or give one to a crystal that really has none."], "caution": "Some of these results are doubtful; see the notes after them.", "structure": {"cell": {"a": 15.347, "b": 8.646, "c": 8.018, "beta": 92.75}, "sites": [["K", "8f", 0.0564, 0.2239, 0.0159], ["K", "8f", 0.2223, 0.427, 0.2812], ["O", "8f", 0.2223, 0.2955, 0.9563], ["Br", "4e", 0, 0.5151, 0.25], ["Br", "8f", 0.1322, 0.1122, 0.4053]], "relaxed_in": "r²SCAN+rVV10", "starting_structure": "a calculated one from the Alexandria database"}, "values": {"electron_mass_mₑ": "over 50", "electron_masses_by_direction_mₑ": {"at 13° from a": "over 50", "across that direction": "over 50"}, "electron_density_of_states_mass_mₑ": 18, "effective_density_of_conduction_states_at_300_K_per_cm3": 1.9e+21, "conduction_bottom_at": "zone-boundary point k = (0.5, 0.5, −0.5)", "distance_to_the_next_conduction_band_of_its_spin_eV": 0.0, "distance_to_the_conduction_bottom_of_the_other_spin_eV": 2.34, "hole_mass_mₑ": "over 50", "hole_masses_by_direction_mₑ": {"at 7° from c": "over 50", "along b": "over 50", "at 7° from the normal to the bc plane": "over 50"}, "hole_density_of_states_mass_mₑ": 17, "effective_density_of_valence_states_at_300_K_per_cm3": 1.7e+21, "valence_top_at": "zone-boundary point k = (1, 0, 0)", "distance_to_the_next_valence_band_of_its_spin_eV": 0.0, "distance_to_the_valence_top_of_the_other_spin_eV": 0.45}, "ground_state": {"method": "r²SCAN+rVV10", "program": "dft", "energy_above_hull_meV_per_atom": 53, "magnetic_order": "ferromagnetic", "kind_of_order_is_decided_in_this_method": false}, "notes_on_the_results": {"notes": ["The conduction band comes within 0.02 eV of its bottom at the zone-boundary point k = (1, 0, 0) too.", "Electrons, whose edge lies at the zone-boundary point k = (0.5, 0.5, −0.5): 71 mₑ at 13° from a and 350 across that direction, with a harmonic mean of 150. Their band comes within 0.02 eV of that edge at the zone-boundary point k = (1, 0, 0), where the gap counts as direct. Their density-of-states mass, that of one band with both spins which would hold as many carriers as all their valleys do, is 17.9 mₑ. At the edge's own wavevector, the next band of its spin lies 0.03 eV higher. Among the states within 0.1 eV of the edge, that vertical distance falls to zero. The other spin's edge lies about 2.34 eV higher.", "Holes, whose edge lies at the zone-boundary point k = (1, 0, 0): 98 mₑ at 7° from c, 120 along b and 310 at 7° from the normal to the bc plane, with a harmonic mean of 140. Their density-of-states mass, that of one band with both spins which would hold as many carriers as all their valleys do, is 16.8 mₑ. At the edge's own wavevector, the next band of its spin lies 0.05 eV lower. Among the states within 0.1 eV of the edge, that vertical distance falls to zero. The other spin's edge lies about 0.45 eV lower.", "The gap of these bands, 1.05 eV, is well under HSE06's, 2.81, so their edges may be other states than the real ones, or have other shapes.", "A check of the slopes at some points suggests that the interpolation makes the electrons about 12% too heavy.", "A check of the slopes at some points suggests that the interpolation makes the holes about 10% too heavy.", "The remaining notes are on the crystal's structure and ground state.", "The magnetic order is undecided, since the lowest states are too close to rank with confidence."], "on_the_method": {"known_error": "We have no test on magnets or on bands as narrow as its electrons' and holes', whose masses depend strongly on the functional, and whose real carriers often hop as small polarons."}}, "run_times": {"this_property": ["r²SCAN+rVV10 single point with band energies, 4 runs (18 atoms, 84 k-points, spin-polarised): from 19 s (bands at 32 k-points) to 48 s (bands at 320 k-points) on 16 vCPUs, summing to 2.3 min.", "BoltzTraP2, band interpolation and Boltzmann transport (18 atoms, 6 bands, 37 irreducible k-points): 3 s on 4 vCPUs (Intel Xeon).", "Together these used 37 vCPU-minutes."]}}